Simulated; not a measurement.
{"formula": "CaHPO3·H2O", "space_group": "P2_1/c", "property": "electric field gradients and quadrupole couplings", "method": {"name": "r²SCAN+rVV10", "program": "dft", "known_error": "In our tests on 74 crystals, 83 quadrupole couplings of various elements lay typically 10% from the measured ones, and within 25% four times in five, though small ones can be far off."}, "notes": ["The gradients are for atoms at rest. Vzz is the tensor's principal value of largest size. A coupling is the size of eQVzz/h, for the isotope's tabulated quadrupole moment Q (Stone, IAEA, INDC(NDS)-0833, 2021). A site's number counts its element's sites in the structure's order.", "Our tests had no ²H. Where water or a CH₃, NH₃ or NH₄ group turns, a measured coupling is an average, and can be far smaller.", "The remaining notes are on the crystal's structure and ground state.", "The gap in r²SCAN+rVV10 is typically 20 to 30% too narrow, by our tests."], "caution": "Some of these results are doubtful; see the notes after them.", "structure": {"cell": {"a": 7.52, "b": 6.67, "c": 7.904, "beta": 109.88}, "sites": [["Ca", "4e", 0.1075, 0.1333, 0.3486], ["H", "4e", 0.3132, 0.0549, 0.7182], ["H", "4e", 0.3955, 0.7311, 0.5146], ["H", "4e", 0.4984, 0.0888, 0.6749], ["P", "4e", 0.2272, 0.6391, 0.5119], ["O", "4e", 0.067, 0.704, 0.9556], ["O", "4e", 0.1803, 0.0211, 0.8635], ["O", "4e", 0.2616, 0.559, 0.7], ["O", "4e", 0.3604, 0.1032, 0.6244]], "relaxed_in": "r²SCAN+rVV10", "starting_structure": "a measured one from the Crystallography Open Database"}, "values": {"sites": {"Ca": {"Vzz_1e21_V_per_m2": -2.17, "asymmetry": 0.5, "isotope": "43Ca", "quadrupole_coupling_size_MHz": 2.14, "highest_NQR_line_MHz": 0.447}, "H1": {"Vzz_1e21_V_per_m2": 3.44, "asymmetry": 0.13, "isotope": "2H", "quadrupole_coupling_size_MHz": 0.238, "highest_NQR_line_MHz": 0.186}, "H2": {"Vzz_1e21_V_per_m2": 1.73, "asymmetry": 0.02, "isotope": "2H", "quadrupole_coupling_size_MHz": 0.119, "highest_NQR_line_MHz": 0.09}, "H3": {"Vzz_1e21_V_per_m2": 3.34, "asymmetry": 0.14, "isotope": "2H", "quadrupole_coupling_size_MHz": 0.231, "highest_NQR_line_MHz": 0.181}, "P": {"Vzz_1e21_V_per_m2": 1.73, "asymmetry": 0.89}, "O1": {"Vzz_1e21_V_per_m2": 7.59, "asymmetry": 0.12, "Vzz_axis": "towards a neighbouring P", "isotope": "17O", "quadrupole_coupling_size_MHz": 4.7, "highest_NQR_line_MHz": 1.41}, "O2": {"Vzz_1e21_V_per_m2": 7.38, "asymmetry": 0.17, "Vzz_axis": "towards a neighbouring P", "isotope": "17O", "quadrupole_coupling_size_MHz": 4.57, "highest_NQR_line_MHz": 1.36}, "O3": {"Vzz_1e21_V_per_m2": 7.43, "asymmetry": 0.25, "Vzz_axis": "towards a neighbouring P", "isotope": "17O", "quadrupole_coupling_size_MHz": 4.6, "highest_NQR_line_MHz": 1.36}, "O4": {"Vzz_1e21_V_per_m2": -13.8, "asymmetry": 0.75, "Vzz_axis": "at 89° to the line to its nearest atom, an H", "isotope": "17O", "quadrupole_coupling_size_MHz": 8.54, "highest_NQR_line_MHz": 2.35}}}, "ground_state": {"method": "r²SCAN+rVV10", "program": "dft", "energy_above_hull_meV_per_atom": 18, "magnetic_order": "none"}, "notes_on_the_results": {"notes": ["By Löwdin's projections, O1's p orbital along the axis of Vzz holds 1.56 electrons, and the two across it 1.77 each on average; O3's p orbital along the axis of Vzz holds 1.57 electrons, and the two across it 1.77 each on average; O4's p orbital along the axis of Vzz holds 1.94 electrons, and the two across it 1.57 each on average. These counts move charge from anions to cations, so they compare only between sites with like neighbours, and to about 0.03 electron. In our tests such counts followed large changes of a gradient, but not always those of about 10%.", "Where the asymmetry is near 1, Vzz's sign and axis say little."]}, "run_times": {"this_property": ["r²SCAN+rVV10 single point with electric field gradients (36 atoms, 120 k-points): 13 s on 16 vCPUs (AMD EPYC).", "r²SCAN+rVV10 single point (36 atoms, 120 k-points): 20 s on 16 vCPUs (AMD EPYC).", "Together these used 8.8 vCPU-minutes."]}}